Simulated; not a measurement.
{"formula": "Rb3Mg2I2Br5", "space_group": "I4/mmm", "property": "Bader charges", "method": {"name": "r²SCAN+rVV10, with Bader's analysis of the density", "program": "our DFT code", "known_error": "In our tests on over 100 crystals, our DFT code's and VASP's mean charges of an element differed by 0.01 e in the median, and by about 0.3 e at most, in perchlorates, where our DFT code's match a calculation with all the electrons."}, "notes": ["A Bader charge is not an oxidation state: in a salt it's usually smaller, and in an alloy it also counts how the atoms share the space.", "Our own script averages the atoms' charges, and gives any maximum of the density on a bond between two like atoms of a non-metal or metalloid to those atoms.", "The values leave out spin–orbit coupling.", "The remaining notes are on the crystal's structure and ground state.", "The gap of a halide in r²SCAN+rVV10 is typically 25 to 35% too narrow, by our tests.", "With spin–orbit coupling a gap in r²SCAN+rVV10 is usually too narrow, so it needn't be nearer the real one than the gap without."], "values": {"mean_charges_e": {"Rb": 0.85, "Mg": 1.72, "I": -0.82, "Br": -0.87}, "mean_basin_volumes_Å3": {"Rb": 28.8, "Mg": 6.0, "I": 58.0, "Br": 37.0}}, "structure": {"cell": {"a": 5.31, "c": 28.452}, "sites": [["Rb", "2a", 0, 0, 0], ["Rb", "4e", 0, 0, 0.1756], ["Mg", "4e", 0, 0, 0.4055], ["I", "4e", 0, 0, 0.304], ["Br", "2b", 0, 0, 0.5], ["Br", "8g", 0, 0.5, 0.0909]], "relaxed_in": "r²SCAN+rVV10", "starting_structure": "a calculated one from the Alexandria database"}, "ground_state": {"method": "r²SCAN+rVV10", "program": "our DFT code", "energy_above_hull_meV_per_atom": 7, "magnetic_order": "none"}, "run_times": {"this_property": ["Our DFT code, r²SCAN+rVV10 single point with Bader charges (12 atoms, 100 k-points): 26 s on 4 vCPUs (Intel Xeon)."]}}